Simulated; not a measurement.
{"formula": "Ca2Zn4SnGe3", "space_group": "P-4m2", "property": "plasma frequency and Fermi velocity", "method": {"name": "r²SCAN", "program": "The DFT code and BoltzTraP2 26.3.1", "known_error": "In our tests on 28 metals, its plasma frequencies missed the measured ones by 13% in the median and were mostly too high, most of all in the magnets Fe and FeSn, at 1.7 and 2.6 times the measured."}, "notes": ["BoltzTraP2 interpolated the bands from 12386 irreducible k-points. The sums over the Fermi surface are at 300 K, without spin–orbit coupling. The plasma frequency is Drude's, unscreened. All electrons are taken to have one mean free path λ, which isn't calculated. Correlations that make electrons heavier are left out.", "The remaining notes are on the crystal's structure and ground state.", "r²SCAN puts grey tin, the reference for Sn, about 0.1 eV per atom too far below white tin, the metal (against the real difference in Mehl et al., arXiv:2010.07168). So a metal's formation energy can be about 0.1 eV too high for each Sn atom, as our fit to measured intermetallics also finds, with a wide scatter. That changes its energy above the hull only where elemental Sn is a competing phase."], "structure": {"cell": {"a": 4.324, "c": 10.772}, "sites": [["Ca", "2g", 0, 0.5, 0.238], ["Zn", "1a", 0, 0, 0], ["Zn", "1b", 0.5, 0.5, 0], ["Zn", "2g", 0, 0.5, 0.6454], ["Sn", "1c", 0.5, 0.5, 0.5], ["Ge", "1d", 0, 0, 0.5], ["Ge", "2g", 0, 0.5, 0.8683]], "relaxed_in": "r²SCAN", "starting_structure": "a calculated one from the Alexandria database"}, "values": {"plasma_frequency_eV": 4.29, "rms_fermi_velocity_1e5_m_per_s": 9.39, "resistivity_times_mean_free_path_1e-16_ohm_m2": 27.9, "lowest_plasma_frequency_eV": 1.28, "highest_plasma_frequency_eV": 5.18, "resistivity_times_mean_free_path_along_best_axis_1e-16_ohm_m2": 19.7, "resistivity_times_mean_free_path_along_worst_axis_1e-16_ohm_m2": 173}, "ground_state": {"method": "r²SCAN", "program": "dft", "energy_above_hull_meV_per_atom": 38, "magnetic_order": "none"}, "notes_on_the_results": {"notes": ["The plasma frequency is 5.18 eV in the ab plane and 1.28 along c, with a root mean square of 4.29. On their own k-mesh, these sums have 0.16 states per eV and atom at the Fermi level.", "The resistivity times λ is 19.7 × 10⁻¹⁶ Ω m² in the ab plane and 173 along c, with a harmonic mean of 27.9."]}, "run_times": {"this_property": ["r²SCAN single point with band energies (10 atoms, 256 k-points, bands at 50 k-points): 25 s on 4 vCPUs (AMD EPYC).", "r²SCAN single point with band energies, 17 runs (10 atoms, 256 k-points): from 13 s (bands at 105 k-points) to 1.7 min (bands at 2,477 k-points) on 16 vCPUs (AMD EPYC), summing to 15 min.", "BoltzTraP2, band interpolation and Boltzmann transport, 5 runs (10 atoms, 5 bands): from 5 s (50 irreducible k-points) to 21 s (1,650 irreducible k-points) on 4 vCPUs (AMD EPYC), summing to 48 s.", "BoltzTraP2, band interpolation and Boltzmann transport, 2 runs (10 atoms, 5 bands): 2.5 min (4,464 irreducible k-points) and 17 min (12,386 irreducible k-points) on 32 vCPUs (AMD EPYC).", "Together these used 14 vCPU-hours."]}}